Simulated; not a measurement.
{"formula": "Ca2TaN3", "space_group": "Cmc2_1", "property": "refractive index and optical absorption", "method": {"name": "r²SCAN by independent particles, moved to HSE06's gap, without excitons, local fields, phonons or spin–orbit coupling", "program": "dft", "known_error": "In our tests on 54 crystals with direct gaps over 1.2 eV, it missed the refractive index measured below the gap by 3% on average, while Abbe numbers were about a quarter too high, and absorption near the edge was often only half the measured."}, "notes": ["Coordinates of k are in the reciprocal axes of the conventional cell.", "The remaining notes are on the crystal's structure and ground state.", "The gap in r²SCAN is typically 20 to 30% too narrow, by our tests.", "With spin–orbit coupling a gap in r²SCAN is usually too narrow, so it needn't be nearer the real one than the gap without."], "caution": "Some of these results are doubtful; see the notes after them.", "values": {"refractive_index_at_long_wavelengths": 2.23, "electronic_permittivity": 4.99, "refractive_index_at_589_nm": 2.32, "refractive_index_at_589_nm_by_polarisation": {"along a": 2.36, "along b": 2.3, "along c": 2.3}, "birefringence_at_long_wavelengths": 0.055, "birefringence_at_589_nm": 0.058, "abbe_number": 20, "onset_of_direct_absorption_at_1_per_μm_eV": 4.24, "onset_above_band_gap_eV": 0.2, "onset_of_direct_absorption_at_10_per_μm_eV": 4.45, "direct_absorption_at_589_nm_per_μm": 0, "efficiency_of_an_ideal_solar_cell_0.5_μm_thick_by_direct_absorption_percent": 0.0}, "structure": {"cell": {"a": 11.342, "b": 6.695, "c": 5.122}, "sites": [["Ca", "8b", 0.1648, 0.1637, 0], ["Ta", "4a", 0, 0.3408, 0.467], ["N", "4a", 0, 0.3747, 0.0877], ["N", "8b", 0.1428, 0.1914, 0.5249]], "relaxed_in": "r²SCAN", "starting_structure": "a calculated one from the Alexandria database"}, "ground_state": {"method": "r²SCAN", "program": "dft", "energy_above_hull_meV_per_atom": 0, "magnetic_order": "none"}, "notes_on_the_results": {"notes": ["Every transition is moved up by 0.76 eV, which makes the least direct gap 4.16 eV, as in HSE06. The band gap in HSE06 is 4.04 eV, and without phonons nothing is absorbed between the two.", "The transition across r²SCAN's least direct gap, at a point near k = (1, 0.32, 0), is weak: its Kane energy 2|p|²/m is 0.06 eV, as a mean over polarisations (0.19 along a, 0.00 along b and 0.00 along c). The first transition at that point whose mean Kane energy is 1 eV or more lies 1.00 eV higher.", "The polarisations' onsets lie close together: their spread, from where one reaches 1 per μm to where all do, is 0.07 eV.", "Up to 11 eV, the mean ε₂, smoothed, has a peak of 8.2 at 6.0 eV.", "Spin–orbit coupling, which is left out, narrows the least direct gap by 0.07 eV, and may move the onsets by as much.", "The onsets share the error of HSE06's gap. In our tests on crystals other than halides to which it gave 4 to 6 eV, HSE06 missed 14 measured band gaps by 0.4 eV on average, nearly always too narrow, and 28 edges of absorption by as much, either way."]}, "run_times": {"this_property": ["HSE06 single point with band energies (12 atoms, 36 k-points, bands at 4 k-points): 31 s on 16 vCPUs (AMD EPYC).", "r²SCAN single point with independent-particle optics, 2 runs (12 atoms, 96 k-points): 20 s (1 k-point for the optics, 51 empty bands) and 4.6 min (71 empty bands) on 4 vCPUs (AMD EPYC).", "Together these used 28 vCPU-minutes."]}}